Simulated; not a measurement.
{"formula": "C16H26B2N2O8", "space_group": "P1", "property": "orbital make-up of the electronic states", "method": {"name": "r²SCAN+rVV10, with Löwdin's projections of the states", "program": "our DFT code", "known_error": "In our tests on 61 crystals, our DFT code and VASP agreed within 0.05 eV on a centre and 1 point on a share nine times in ten, but another choice of orbitals often changes a share by 10 to 60% of itself, and typically moves a centre by 0.1 eV, or by 0.3 for an early metal's d and 0.7 for a metal's p."}, "notes": ["Our DFT code projects the states on free atoms' orbitals, made orthogonal by Löwdin's method, and our own script averages over energy, so counts and shares are approximate.", "A shell's centre is the mean energy of the middle 80% of its filled states, over all its element's atoms, and its marks are the means around their 10% and 90% points. Its count includes its share of the bonds, so a formally empty shell has one too.", "What a shell has below the lowest energy that is counted, as in the 2s bands of N, O and F, is left out, so its count can be short.", "Energies are from the valence-band top, and states are counted down to −12 eV. A shell may have gaps between its marks, so its centre is a mean and needn't be a level. Weight in a distant band can pull a mark far out, and the centre too.", "The shares of the highest filled and the lowest empty state are means over any states that are degenerate with them. Those within 0.3 eV can differ, since a flatter band nearby can outweigh that state.", "The rest of the states lies in shells that aren't named, such as most elements' outer s, or in no orbital, as between the atoms.", "The remaining notes are on the crystal's structure and ground state.", "In a crystal of molecules, the gap in r²SCAN+rVV10 was typically 35 to 45% narrower than by G₀W₀ in our tests."], "values": {"filled_shells": {"C 2p": {"electrons_per_atom": 2.8, "centre_eV": -4.22, "lower_mark_eV": -8.6, "upper_mark_eV": -0.9}, "H 1s": {"electrons_per_atom": 0.6, "centre_eV": -5.3, "lower_mark_eV": -9.5, "upper_mark_eV": -2.2}, "B 2p": {"electrons_per_atom": 1.3, "centre_eV": -4.1, "lower_mark_eV": -7.6, "upper_mark_eV": -1.8}, "O 2p": {"electrons_per_atom": 4.8, "centre_eV": -2.98, "lower_mark_eV": -7.1, "upper_mark_eV": -0.4}, "N 2p": {"electrons_per_atom": 3.6, "centre_eV": -6.85, "lower_mark_eV": -9.5, "upper_mark_eV": -3.5}}, "shares_within_0.3_eV_of_the_valence_band_top_percent": {"C 2p": 56, "O 2p": 40, "H 1s": 1, "N 2p": 1, "the rest": 2}, "shares_within_0.3_eV_of_the_conduction_band_bottom_percent": {"C 2p": 68, "B 2p": 17, "O 2p": 9, "H 1s": 1, "the rest": 5}, "shares_of_the_highest_filled_state_percent": {"C 2p": 67, "O 2p": 29, "H 1s": 2, "B 2p": 1, "the rest": 1}, "shares_of_the_lowest_empty_state_percent": {"C 2p": 68, "B 2p": 16, "O 2p": 8, "H 1s": 1, "the rest": 5}}, "structure": {"cell": {"a": 6.709, "b": 7.265, "c": 9.819, "alpha": 81.24, "beta": 71.98, "gamma": 82.06}, "sites": [["C", "1a", 0, 0, 0], ["C", "1a", 0.0092, 0.2706, 0.4294], ["C", "1a", 0.0443, 0.8957, 0.1214], ["C", "1a", 0.1597, 0.0687, 0.8831], ["C", "1a", 0.1795, 0.589, 0.8274], ["C", "1a", 0.1835, 0.3794, 0.3241], ["C", "1a", 0.1857, 0.727, 0.6912], ["C", "1a", 0.2229, 0.3605, 0.1644], ["C", "1a", 0.2555, 0.8639, 0.1203], ["C", "1a", 0.3716, 0.0281, 0.8785], ["C", "1a", 0.3871, 0.6982, 0.5691], ["C", "1a", 0.4159, 0.9243, 0], ["C", "1a", 0.4608, 0.3681, 0.1004], ["C", "1a", 0.5459, 0.2551, 0.2176], ["C", "1a", 0.9038, 0.5288, 0.7405], ["C", "1a", 0.9533, 0.5353, 0.8805], ["H", "1a", 0.0296, 0.6995, 0.5414], ["H", "1a", 0.1214, 0.1498, 0.7905], ["H", "1a", 0.1454, 0.5257, 0.3435], ["H", "1a", 0.1312, 0.4725, 0.1166], ["H", "1a", 0.1702, 0.8711, 0.7139], ["H", "1a", 0.178, 0.2267, 0.1516], ["H", "1a", 0.2234, 0.6546, 0.9052], ["H", "1a", 0.29, 0.4656, 0.7992], ["H", "1a", 0.2942, 0.7895, 0.2149], ["H", "1a", 0.3647, 0.211, 0.4395], ["H", "1a", 0.4382, 0.4253, 0.3881], ["H", "1a", 0.5013, 0.5125, 0.0828], ["H", "1a", 0.5237, 0.3079, -0.0014], ["H", "1a", 0.5777, 0.8912, 0.0016], ["H", "1a", 0.5388, 0.1057, 0.2194], ["H", "1a", 0.5756, 0.7343, 0.3104], ["H", "1a", 0.6297, 0.2465, 0.5519], ["H", "1a", 0.7028, 0.2807, 0.2158], ["H", "1a", 0.7379, 0.5366, 0.7472], ["H", "1a", 0.7598, 0.741, 0.4612], ["H", "1a", 0.866, 0.0902, 0.6535], ["H", "1a", 0.8472, 0.6428, 0.9413], ["H", "1a", 0.8385, 0.0269, 0.9964], ["H", "1a", 0.883, 0.8146, 0.6784], ["H", "1a", 0.938, 0.4015, 0.9485], ["H", "1a", 0.9898, 0.4083, 0.6866], ["B", "1a", 0.5522, 0.0944, 0.7417], ["B", "1a", 0.8639, 0.8147, 0.2517], ["O", "1a", 0.0609, 0.1535, 0.5247], ["O", "1a", 0.3728, 0.6556, 0.4525], ["O", "1a", 0.5025, 0.2121, 0.6324], ["O", "1a", 0.5515, 0.722, 0.5957], ["O", "1a", 0.6828, 0.7874, 0.2249], ["O", "1a", 0.7564, 0.0352, 0.7401], ["O", "1a", 0.8294, 0.3119, 0.4145], ["O", "1a", 0.8926, 0.7749, 0.385], ["N", "1a", 0.391, 0.3153, 0.354], ["N", "1a", 0.9932, 0.7013, 0.6511]], "relaxed_in": "r²SCAN+rVV10", "starting_structure": "a measured one from the Crystallography Open Database"}, "ground_state": {"method": "r²SCAN+rVV10", "program": "our DFT code", "energy_above_hull_meV_per_atom": 142, "magnetic_order": "none"}, "notes_on_the_results": {"notes": ["The remaining notes are on the crystal's structure and ground state.", "Its volume ends 7% smaller than in the measured structure from which it began. The calculation leaves out thermal and zero-point expansion."]}, "run_times": {"this_property": ["Our DFT code, r²SCAN+rVV10 single point with density of states (54 atoms, 48 k-points, 432-point k-mesh for the density of states): 4.7 min on 16 vCPUs (AMD EPYC)."]}}